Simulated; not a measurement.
{"material": "amorphous Hf₇₂Sr₂₈ oxynitride with 29% N", "nominal_atomic_percent": {"Hf": 28.77, "N": 17.41, "O": 42.62, "Sr": 11.19}, "how_its_cells_were_made": "The learned potential PET-MAD-S 1.6 cooled 6 melts of about 103 atoms (starting temperature 4500 K) at 98 to 99 K/ps, with its pressure corrected to DFT's, to 45% of their starting temperature, and then to 300 K in a few ps. VASP, in r²SCAN+rVV10 without spin, then relaxed each glass's atoms and volume at 0 K. Springs kept the hot anions from pairing. So fast a quench leaves more disorder than a real glass has, and the composition may really crystallise or unmix.", "cell": "Number 6 of 6. One cell's values scatter about the glass's.", "atoms_in_the_cell": {"Hf": 30, "N": 18, "O": 44, "Sr": 11}, "structure": {"method": "A learned potential's quench, last relaxed in r²SCAN+rVV10 by our DFT code.", "cubic_cell_side_angstrom": 11.231, "positions_angstrom": {"Hf": [[6.0, 3.9, 5.53], [11.06, 4.04, 1.17], [2.76, 9.49, 0.47], [0.04, 8.15, 7.17], [5.83, 7.26, 0.21], [0.33, 4.31, 7.05], [8.08, 10.94, 7.52], [8.94, 5.06, 10.18], [5.0, 6.96, 3.38], [4.83, 10.03, 3.07], [5.73, 9.88, 9.56], [1.8, 7.55, 2.96], [8.69, 8.25, 9.29], [5.2, 0.99, 0.4], [5.55, 2.07, 8.35], [11.23, 2.86, 4.09], [10.89, 2.22, 9.47], [8.1, 1.85, 10.39], [6.21, 5.33, 8.48], [5.85, 4.05, 0.4], [2.78, 11.05, 8.76], [3.34, 7.8, 8.82], [3.51, 4.4, 2.68], [11.16, 10.31, 10.27], [9.54, 8.95, 4.65], [8.53, 3.28, 7.34], [11.1, 0.28, 6.94], [0.66, 7.16, 10.49], [10.28, 6.06, 4.7], [5.23, 1.86, 3.38]], "N": [[10.03, 9.95, 8.21], [1.7, 9.18, 9.72], [6.78, 0.25, 10.5], [7.3, 3.51, 9.22], [7.17, 8.59, 10.72], [4.0, 11.1, 10.36], [9.08, 1.45, 8.23], [2.91, 9.2, 3.11], [7.88, 6.39, 8.99], [1.52, 7.79, 1.0], [10.39, 4.8, 3.04], [4.45, 2.74, 1.66], [10.55, 5.75, 0.04], [11.21, 7.72, 3.89], [4.38, 8.34, 10.57], [3.16, 6.2, 3.7], [6.83, 2.85, 4.0], [5.14, 5.51, 1.81]], "O": [[5.69, 8.37, 1.97], [4.11, 9.62, 8.09], [4.96, 3.85, 7.39], [2.11, 7.94, 7.1], [7.11, 2.51, 0.8], [11.13, 9.76, 5.68], [2.13, 4.26, 7.7], [4.51, 0.29, 4.46], [1.83, 11.16, 6.79], [2.2, 6.33, 9.62], [4.2, 3.43, 4.47], [0.97, 2.99, 10.73], [1.08, 10.7, 0.73], [9.85, 0.66, 10.71], [7.55, 5.37, 0.49], [0.33, 2.26, 7.43], [9.47, 7.65, 6.27], [10.02, 8.79, 10.95], [0.85, 0.57, 9.17], [4.93, 2.63, 10.3], [1.66, 1.77, 3.74], [10.61, 7.3, 8.84], [0.31, 6.21, 6.38], [9.8, 3.97, 5.77], [5.96, 5.76, 4.64], [10.52, 1.19, 5.12], [10.78, 2.23, 2.19], [9.58, 3.21, 10.98], [6.91, 2.29, 6.64], [6.25, 0.28, 2.34], [9.45, 10.02, 2.97], [3.84, 11.06, 1.58], [1.81, 4.23, 1.7], [3.66, 1.53, 8.1], [10.12, 4.12, 8.59], [5.2, 5.46, 10.27], [8.29, 10.38, 5.63], [7.27, 9.16, 8.13], [1.21, 4.02, 5.19], [8.58, 7.09, 3.96], [7.33, 4.95, 6.71], [4.84, 6.75, 7.76], [6.15, 0.17, 7.96], [5.33, 8.63, 4.6]], "Sr": [[8.4, 0.91, 3.92], [0.66, 10.8, 3.33], [2.69, 2.16, 6.0], [6.95, 7.51, 6.19], [8.12, 10.26, 0.96], [2.01, 1.65, 1.3], [3.35, 9.58, 5.77], [7.79, 4.82, 2.89], [9.79, 7.39, 1.74], [2.95, 4.06, 9.81], [3.03, 5.76, 6.15]]}}, "density": {"method": "The volume that VASP's r²SCAN+rVV10 gave after the learned potential's quench.", "known_error": "It was 4% from the measured density (root mean square) in 45 oxide glasses and dense films.", "g_per_cm3": 8.53}, "thermal_conductivity": {"method": "Calculated by the harmonic theory of Allen and Feldman, in r²SCAN+rVV10 without spin, by our plane-wave PAW DFT code. That relaxed the cell's atoms again at its volume, to 0.003 eV/Å, and found its force constants by perturbation theory, at 500 eV and Γ. They were interpolated to 4×4×4 wavevectors, with the long-ranged forces of the Born charges. A mode's diffusivity sums its couplings to the others by the heat flux, and we gave that sum's delta function a Gaussian's standard deviation of 1 meV, which is four spacings of the lower half of the modes. The modes have Bose–Einstein statistics, and the structure is frozen at every temperature. Anharmonicity, the long free paths of sound waves, any electrons' heat and a film's interfaces are left out.", "known_error": "It usually reads low, and it failed its check on films. For about 55 bulk oxide glasses at room temperature, it gave a median 0.8 of the measured value, and 0.65 to 1.1 for eight in ten. About a quarter of those were measured as diffusivities, which we multiplied by our own heat capacities. For 19 oxide and nitride films the median was 0.8 too, but that range was 0.5 to 1.6, and it predicted the changes between one laboratory's films no better than assuming none. In–Zn and In–Ga–Zn oxides read 0.45 to 0.75, and no oxide of Hf or Zr could be checked. Other temperatures are nearly unchecked, and the cold values can be much lower still, as Si₃N₄'s was at 100 K.", "cautions": ["Some of these results are doubtful; see the notes after them."], "at_300_k_w_per_m_k": 0.786, "along_x_y_and_z_at_300_k_w_per_m_k": [0.742, 0.87, 0.745], "by_temperature_w_per_m_k": {"100 K": 0.428, "150 K": 0.566, "200 K": 0.666, "250 K": 0.736, "300 K": 0.786, "400 K": 0.846, "500 K": 0.879, "600 K": 0.898}, "notes_on_the_results": {"cautions": ["In this cell, the Bragg reflections are near or over our limit for a glass, so there may be some crystalline order."]}}, "dielectric_response": {"method": "Perturbation theory in r²SCAN+rVV10 by our DFT code, on a shifted 2×2×2 mesh, with the ions' part from the harmonic modes at Γ. One soft mode can dominate that part in a cell.", "known_error": "These weren't themselves checked against measurements. In 356 oxide cells both constants were a median 2% above those of a method in VASP, whose static constant erred by about 25% against measured oxides. That one was 1.6 to 1.8 times too high for five of nine films with much La or Zr, and only 0.4 to 0.6 of the four highest measured constants, those of Nb₂O₅, SrTa₂O₆, LaLuO₃ and a bismuth borate.", "electronic_dielectric_constant": 4.88, "static_dielectric_constant": 21.3, "mean_born_charges_e": {"Hf": 4.68, "N": -3.12, "O": -2.57, "Sr": 2.64}}, "run_times": ["r²SCAN+rVV10 relaxation, perturbation theory with a field and Allen–Feldman sums in our DFT code (103 atoms): 1,049 s on 16 vCPUs (AMD EPYC)."]}